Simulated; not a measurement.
{"formula": "YAl", "space_group": "Cmcm", "property": "Bader charges", "method": {"name": "r²SCAN, with Bader's analysis of the density", "program": "our DFT code", "known_error": "In our tests on over 100 crystals, our DFT code's and VASP's mean charges of an element differed by 0.01 e in the median, and by about 0.3 e at most, in perchlorates, where our DFT code's match a calculation with all the electrons."}, "notes": ["A Bader charge is not an oxidation state: in a salt it's usually smaller, and in an alloy it also counts how the atoms share the space.", "Our own script averages the atoms' charges, and gives any maximum of the density on a bond between two like atoms of a non-metal or metalloid to those atoms.", "Electrons between the atoms, as in an electride, count as an atom's unless the density has a maximum there."], "caution": "The crystal's structure or ground state is in some doubt; see the notes after the results.", "values": {"mean_charges_e": {"Y": 1.51, "Al": -1.51}, "mean_basin_volumes_Å3": {"Y": 18.9, "Al": 32.2}}, "structure": {"cell": {"a": 4.372, "b": 11.16, "c": 4.193}, "sites": [["Y", "4c", 0, 0.1407, 0.25], ["Al", "4c", 0, 0.4287, 0.25]], "relaxed_in": "r²SCAN", "starting_structure": "a calculated one from the Materials Project"}, "ground_state": {"method": "r²SCAN", "program": "our DFT code", "energy_above_hull_meV_per_atom": 9, "magnetic_order": "ferromagnetic"}, "notes_on_the_results": {"notes": ["The remaining notes are on the crystal's structure and ground state.", "The crystal lies 9 meV per atom above another structure of this formula, one built by analogy with a form of TbAl, in space group Pbcm.", "DFT often gives a metal weak moments that the real one lacks, so this one's may not be real."]}, "run_times": {"this_property": ["Our DFT code, r²SCAN single point with Bader charges (4 atoms, 2,048 k-points, spin-polarised): 25 s on 16 vCPUs (Intel Xeon)."]}}